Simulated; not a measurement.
{"formula": "Ag14ZnSb", "space_group": "Amm2", "property": "plasma frequency and Fermi velocity", "method": {"name": "r²SCAN", "program": "The DFT code and BoltzTraP2 26.3.1", "known_error": "In our tests on 28 metals, its plasma frequencies missed the measured ones by 13% in the median and were mostly too high, most of all in the magnets Fe and FeSn, at 1.7 and 2.6 times the measured."}, "notes": ["BoltzTraP2 interpolated the bands from 2288 irreducible k-points. The sums over the Fermi surface are at 300 K, without spin–orbit coupling. The plasma frequency is Drude's, unscreened. All electrons are taken to have one mean free path λ, which isn't calculated. Correlations that make electrons heavier are left out."], "structure": {"cell": {"a": 9.521, "b": 5.861, "c": 10.108}, "sites": [["Ag", "2a", 0, 0, 0], ["Ag", "2a", 0, 0, 0.4998], ["Ag", "4c", 0.2435, 0, 0.6663], ["Ag", "4c", 0.2512, 0, 0.1691], ["Ag", "4d", 0, 0.2482, 0.2497], ["Ag", "4e", 0.5, 0.2481, 0.5835], ["Ag", "8f", 0.247, 0.2448, 0.4185], ["Zn", "2b", 0.5, 0, 0.3306], ["Sb", "2b", 0.5, 0, 0.8344]], "relaxed_in": "r²SCAN", "starting_structure": "a calculated one from the Alexandria database"}, "values": {"plasma_frequency_eV": 5.21, "rms_fermi_velocity_1e5_m_per_s": 8.65, "resistivity_times_mean_free_path_1e-16_ohm_m2": 17.2, "lowest_plasma_frequency_eV": 4.55, "highest_plasma_frequency_eV": 5.7, "resistivity_times_mean_free_path_along_best_axis_1e-16_ohm_m2": 15.3, "resistivity_times_mean_free_path_along_worst_axis_1e-16_ohm_m2": 21.6}, "ground_state": {"method": "r²SCAN", "program": "dft", "energy_above_hull_meV_per_atom": 39, "magnetic_order": "none"}, "notes_on_the_results": {"notes": ["The plasma frequency is 5.70 eV along a, 5.32 along b and 4.55 along c, with a root mean square of 5.21. On their own k-mesh, these sums have 0.24 states per eV and atom at the Fermi level.", "The resistivity times λ is 15.3 × 10⁻¹⁶ Ω m² along a, 15.8 along b and 21.6 along c, with a harmonic mean of 17.2."]}, "run_times": {"this_property": ["r²SCAN single point with band energies, 14 runs (16 atoms, 180 k-points): from 33 s (bands at 60 k-points) to 2.4 min (bands at 320 k-points) on 16 vCPUs, summing to 22 min.", "BoltzTraP2, band interpolation and Boltzmann transport, 5 runs (16 atoms, 6 bands): from 7 s (60 irreducible k-points) to 31 s (2,288 irreducible k-points) on 4 vCPUs (Intel Xeon), summing to 73 s.", "Together these used 5.9 vCPU-hours."]}}